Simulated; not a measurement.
{"formula": "CaPbMnCl6", "space_group": "P-31c", "property": "refractive index and optical absorption", "method": {"name": "r²SCAN+U+rVV10 by independent particles, moved to HSE06's gap, without excitons, local fields, phonons or spin–orbit coupling", "program": "dft", "known_error": "We have no test on magnets, and in our tests on 54 other crystals with direct gaps over 1.2 eV, it missed the refractive index measured below the gap by 3% on average."}, "notes": ["In a magnet one shift for all transitions is crude, and those within an ion's own shell, which colour many such crystals, are missing. If p, d or f levels of Pb form a band edge, spin–orbit coupling mixes them, which can brighten a weak or forbidden transition, though not one that parity forbids, and can shrink the spread between polarisations.", "Spin–orbit coupling, which is left out, narrows the band gap by an estimated 0.89 eV, and may move the onsets by as much.", "The onsets share the error of HSE06's gap. In our tests on 44 magnetic insulators of 3d metals, HSE06 missed the measured gap, mostly an edge of absorption, by 0.7 eV on average, and was usually too wide.", "Coordinates of k are in the reciprocal axes of the conventional cell.", "The remaining notes are on the crystal's structure and ground state.", "In our tests on five chlorides and bromides, the gap in r²SCAN with a U was up to 1.5 eV too narrow.", "With spin–orbit coupling a gap in r²SCAN+U+rVV10 is usually too narrow, so it needn't be nearer the real one than the gap without.", "r²SCAN+U+rVV10 can choose the wrong magnetic order, or give one to a crystal that really has none."], "structure": {"cell": {"a": 6.768, "c": 12.244}, "sites": [["Ca", "2c", "1/3", "2/3", 0.25], ["Pb", "2b", 0, 0, 0], ["Mn", "2d", "2/3", "1/3", 0.25], ["Cl", "12i", 0.0201, 0.3663, 0.6305]], "relaxed_in": "r²SCAN+U+rVV10 (U = 1.7 eV on Mn)", "starting_structure": "a calculated one from the Alexandria database"}, "values": {"refractive_index_at_long_wavelengths": 1.86, "electronic_permittivity": 3.47, "refractive_index_at_589_nm": 1.91, "refractive_index_at_589_nm_by_polarisation": {"across c": 1.91, "along c": 1.9}, "birefringence_at_long_wavelengths": 0.016, "birefringence_at_589_nm": 0.016, "abbe_number": 27, "onset_of_direct_absorption_at_1_per_μm_eV": 4.79, "onset_above_band_gap_eV": 0.08, "onset_of_direct_absorption_at_10_per_μm_eV": 4.99, "direct_absorption_at_589_nm_per_μm": 0, "efficiency_of_an_ideal_solar_cell_0.5_μm_thick_by_direct_absorption_percent": 0.0}, "ground_state": {"method": "r²SCAN+U+rVV10", "program": "dft", "energy_above_hull_meV_per_atom": 30, "magnetic_order": "antiferromagnetic"}, "notes_on_the_results": {"notes": ["Every transition is moved up by 0.66 eV, which makes the least direct gap 4.72 eV, as in HSE06. That is also its band gap, to within 0.02 eV.", "The transition across r²SCAN+U+rVV10's least direct gap, at a point near k = (0.33, 0.33, 0.47), is weak: its Kane energy 2|p|²/m is 0.40 eV, as a mean over polarisations (0.60 across c and 0.00 along c). The first transition at that point whose mean Kane energy is 1 eV or more lies 0.29 eV higher.", "Some polarisation reaches 1 per μm at 4.76 eV, and at 4.91 eV all of them do, a spread of 0.14 eV. By axis, it is first reached at 4.76 eV across c and 4.91 eV along c.", "Up to 12 eV, the mean ε₂, smoothed by 0.1 eV, has peaks of 3.5 at 5.9 eV and 5.0 at 7.0 eV."]}, "run_times": {"this_property": ["HSE06 single point with band energies (18 atoms, 12 k-points, bands at 4 k-points, spin-polarised): 2.6 min on 16 vCPUs (Intel Xeon).", "r²SCAN+U+rVV10 single point with independent-particle optics (18 atoms, 108 k-points, 188 bands, k·p interpolation between the k-points, spin-polarised): 2.2 min on 16 vCPUs (Intel Xeon).", "r²SCAN+U+rVV10 single point with independent-particle optics (18 atoms, 108 k-points, 1 k-point for the optics, 63 empty bands, spin-polarised): 1.8 min on 16 vCPUs (Intel Xeon).", "Together these used 1.8 vCPU-hours."]}}